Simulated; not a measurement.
{"formula": "Sr4InS5", "space_group": "I4", "property": "Bader charges", "method": {"name": "r²SCAN+rVV10, with Bader's analysis of the density", "program": "our DFT code", "known_error": "In our tests on over 100 crystals, our DFT code's and VASP's mean charges of an element differed by 0.01 e in the median, and by about 0.3 e at most, in perchlorates, where our DFT code's match a calculation with all the electrons."}, "notes": ["Sites are numbered by element in the order of the structure's list, and are given only where an element's atoms differ by 0.05 e or more.", "A Bader charge is not an oxidation state: in a salt it's usually smaller, and in an alloy it also counts how the atoms share the space.", "Our own script averages the atoms' charges, and gives any maximum of the density on a bond between two like atoms of a non-metal or metalloid to those atoms.", "Electrons between the atoms, as in an electride, count as an atom's unless the density has a maximum there."], "structure": {"cell": {"a": 9.449, "c": 5.918}, "sites": [["Sr", "8c", 0.1009, 0.2991, 0], ["In", "2a", 0, 0, 0.4922], ["S", "2a", 0, 0, 0.0164], ["S", "8c", 0.0983, 0.297, 0.5002]], "relaxed_in": "r²SCAN+rVV10", "starting_structure": "a calculated one from the Alexandria database"}, "values": {"mean_charges_e": {"Sr": 1.52, "In": 0.97, "S": -1.41}, "charges_of_unlike_sites_e": {"S1": -1.3, "S2": -1.44}, "mean_basin_volumes_Å3": {"Sr": 18.6, "In": 22.3, "S": 33.5}}, "ground_state": {"method": "r²SCAN+rVV10", "program": "our DFT code", "energy_above_hull_meV_per_atom": 76, "magnetic_order": "none"}, "run_times": {"this_property": ["Our DFT code, r²SCAN+rVV10 single point with Bader charges (10 atoms, 320 k-points): 15 s on 16 vCPUs (AMD EPYC)."]}}